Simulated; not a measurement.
{"formula": "NiTe2", "space_group": "P-3m1", "property": "sound speeds, the Debye temperature, and rough estimates of the thermal conductivity", "method": {"name": "Christoffel's equation for sound, starting from the crystal as relaxed in revPBE", "program": "dft", "run_in": "revPBE", "by_quantity": ["Debye temperature, longitudinal speed of sound, transverse speed of sound: revPBE, from the elastic constants"], "in_general": "The elastic constants, from strained cells in the ground state's own method, give the speeds and the Debye temperature. Cahill's model gives the conductivity of a glass, and Slack's formula a rough one for the crystal, with no scattering calculated and the anharmonicity guessed from Poisson's ratio. In our test on 51 measured crystals, with r²SCAN's elastic constants, Slack's was typically off by a factor of 2.6, either way. The ground state's own program gives the stresses. Our own scripts fit the elastic constants to them, and apply the published formulas.", "caveats": ["revPBE has no long-range dispersion forces, so any speed that rests on contacts between neutral layers, chains or molecules is unsure."]}, "notes": ["revPBE has no long-range dispersion forces, so any speed that rests on contacts between neutral layers, chains or molecules is unsure."], "values": {"longitudinal_sound_speed_of_a_polycrystal_in_km/s": 2.88, "shear_sound_speed_of_a_polycrystal_in_km/s": 1.53, "Debye_mean_of_the_sound_speeds_in_km/s": 1.56, "highest_sound_speed_in_any_direction_in_km/s": 3.84, "lowest_sound_speed_in_any_direction_in_km/s": 1.02, "acoustic_impedance_of_a_polycrystal_in_MRayl": 20.8, "Debye_temperature_from_the_elastic_constants_in_K": 161, "least_lattice_thermal_conductivity_at_300_K_by_Cahill's_model_in_W/(m_K)": 0.39, "lattice_thermal_conductivity_at_300_K_by_Slack's_formula_in_W/(m_K)": null}, "structure": {"cell": {"a": 3.914, "c": 5.444}, "sites": [["Ni", "1a", 0, 0, 0], ["Te", "2d", "1/3", "2/3", 0.2406]], "relaxed_in": "revPBE", "starting_structure": "a measured one from the Crystallography Open Database"}, "notes_on_the_results": {"notes": ["Sound, from the elastic constants by the DFT code's revPBE: in a polycrystal 2.88 km/s lengthwise and 1.53 in shear, from a bulk modulus of 37.4 GPa, a shear modulus of 16.9 GPa and a density of 7.22 g/cm³. Its acoustic impedance is 20.8 MRayl.", "The three waves' speeds in km/s are 3.84, 2.16 and 1.02 along a; 2.15, 1.04 and 1.04 along c. Over all directions they range from 1.02 to 3.84.", "Debye temperature: 161 K, from a mean speed of 1.56 km/s, which is over the single crystal's directions and weights the slowest waves most.", "Cahill's model gives 0.39 W/(m K) at 300 K for the conductivity that its lattice would have as a glass, which is roughly the least that it could have.", "In revPBE it is a metal, whose electrons carry and scatter heat, so Slack's estimate is left out."]}, "run_times": {"this_calculation": ["revPBE relaxation in a fixed cell for the elastic constants, 4 runs (3 atoms, 5,054 k-points): from 28 s (5 steps) to 80 s (4 steps) on 16 vCPUs, summing to 3.0 min."]}}